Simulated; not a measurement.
{"material": "amorphous Hf₆₄Sr₃₆ oxide", "family": "amorphous high-κ oxides", "design": {"base": "Hf", "second": "Sr", "second_percent": 36, "third": null, "third_percent": 0, "fourth": null, "fourth_percent": 0, "nitrogen": 0}, "nominal_atomic_percent": {"Hf": 24.24, "O": 62.12, "Sr": 13.64}, "method": "One cell of this glass, which learned potentials quenched from the melt and DFT then relaxed. One cell's values scatter about the glass's. Springs kept the hot anions from pairing. So fast a quench leaves more disorder than a real glass has, and the composition may really crystallise or unmix. VASP then calculated the cells in r²SCAN+rVV10 at one k-point, without spin. A cell counts as relaxed if no force is over 0.15 eV/Å. A learned potential proposes how the ions follow a strain or a field, and directions in which it slides are pinned. That can leave one cell's modulus a fifth too high. The moduli are Voigt's averages, an upper bound. Neighbours are counted within 1.32 times the cation's usual distance to its three nearest anions, and their means are over the cations. The mean bond length averages each kind of bond's median. The formation energy is from the elements' crystals and molecules, whose runs had their own cutoff and k-meshes, with no correction. The electrons' responses are plain r²SCAN's. The spectrum is of independent electrons on a finer mesh, with the empty bands raised by HSE06's shift. Tauc's line is fitted where α is 30,000 to 200,000 per cm, and no gap is given where it ends well below the cells' lowest transitions. The index is at 633 nm, from ε∞ in a finite field, with that spectrum's dispersion.", "check_against_measurements": {"summary": "Against measurements on dense films and bulk glasses of oxides and oxynitrides, this method's mean error, and its root-mean-square error in a change, were: density 1% low and 5% (45 cases); Young's modulus 18% low and 21% (29 cases); index 1% high and 3% (34 cases); dielectric constant κ 3% low and 37% (76 cases); Tauc gap 13% low and 23% (31 cases, and 1 with no value). Over amorphous materials of all sorts, they were 1% high and 2% for 50 bond lengths, and 1% high and 13% for 53 coordination numbers. No formation energy or thermal conductivity was compared.", "properties": {"density": {"bar": "met", "least_change_taken_as_resolved": "12%"}, "Young's modulus": {"bar": "missed, with an error in a change of 21% (23% among films), against a bar of 11% and 64% for predicting no change", "least_change_taken_as_resolved": "26%"}, "refractive index": {"bar": "missed, with an error in a change of 4.1% among films, against a bar of 3.5% and 19% for predicting no change", "least_change_taken_as_resolved": "7%"}, "dielectric constant κ": {"bar": "missed, with an error in a change of 37% (45% among films), against a bar of 15% and 90% for predicting no change", "least_change_taken_as_resolved": "57%"}, "Tauc gap": {"bar": "missed, with an error in a change of 23%, against a bar of 9% and 39% for predicting no change", "least_change_taken_as_resolved": "26%"}, "mean bond length": {"bar": "missed, with an error in a change of 2.7% among films, against a bar of 2% and 22% for predicting no change", "least_change_taken_as_resolved": "4%"}, "mean coordination number": {"bar": "missed, with an error in a change of 13% (15% among films), against a bar of 10% and 69% for predicting no change", "least_change_taken_as_resolved": "17%"}}}, "atoms_in_the_cell": {"Hf": 24, "O": 62, "Sr": 14}, "density_g_per_cm3": 7.547, "mean_coordination": 6.474, "mean_bond_length_angstrom": 2.286, "formation_energy_ev_per_atom": -3.591, "failures": ["It gave no elastic constants. They came out unstable, which this method's noise can cause."], "structure_from_the_learned_potential": {"cubic_cell_side_angstrom": 11.317, "positions_angstrom": {"Hf": [[6.138, 9.252, 1.525], [8.605, 2.067, 10.32], [10.306, 6.198, 3.128], [4.016, 9.447, 9.07], [9.329, 3.538, 1.631], [9.456, 1.972, 4.615], [10.801, 4.582, 9.574], [5.366, 3.322, 10.613], [6.701, 3.847, 4.741], [10.699, 1.589, 7.358], [6.672, 5.396, 1.439], [1.029, 3.471, 4.104], [7.289, 10.464, 9.964], [3.604, 2.934, 2.017], [3.935, 0.088, 0.417], [1.77, 2.004, 10.218], [1.61, 8.721, 2.003], [9.78, 9.674, 7.546], [0.942, 9.963, 10.392], [6.394, 9.038, 7.157], [2.461, 0.334, 7.388], [7.858, 10.777, 4.957], [3.745, 2.184, 5.157], [1.225, 5.566, 0.839]], "O": [[5.313, 3.365, 6.049], [10.252, 2.584, 9.062], [5.992, 5.205, 3.475], [8.561, 5.68, 2.152], [2.886, 11.216, 9.656], [8.075, 8.959, 8.662], [3.94, 1.634, 7.164], [0.344, 7.096, 2.078], [4.959, 2.568, 3.512], [9.382, 3.956, 10.966], [0.431, 0.56, 10.661], [2.468, 1.6, 0.844], [0.378, 11.026, 7.404], [11.274, 5.166, 4.53], [4.673, 4.539, 0.942], [9.431, 0.111, 6.281], [9.303, 1.653, 0.903], [7.027, 0.787, 11.014], [11.3, 9.182, 0.558], [2.712, 0.317, 5.391], [5.1, 9.751, 10.997], [10.957, 4.715, 1.73], [7.177, 3.511, 0.953], [10.818, 8.304, 6.658], [7.112, 9.749, 3.262], [5.248, 7.943, 8.596], [2.383, 10.189, 0.817], [2.645, 8.419, 3.698], [5.815, 10.589, 8.572], [7.348, 1.495, 4.949], [8.175, 9.093, 6.112], [2.424, 8.49, 9.803], [0.171, 6.266, 10.58], [2.238, 4.467, 2.458], [9.209, 2.792, 6.499], [4.801, 4.818, 9.414], [1.245, 3.864, 10.787], [6.119, 10.728, 6.002], [2.661, 6.966, 1.102], [7.788, 9.346, 0.361], [2.388, 2.056, 3.435], [10.748, 2.599, 3.085], [3.169, 9.738, 7.292], [2.571, 3.741, 5.437], [9.382, 5.766, 8.774], [0.483, 10.0, 3.039], [9.498, 7.786, 3.832], [0.672, 4.929, 7.986], [4.915, 1.857, 0.843], [9.217, 0.236, 3.579], [8.337, 3.299, 3.49], [10.819, 9.137, 9.241], [8.703, 0.332, 9.059], [4.86, 10.735, 2.099], [7.563, 5.237, 5.842], [7.002, 3.016, 9.397], [5.504, 8.057, 5.725], [6.884, 6.222, 10.988], [3.726, 2.441, 9.894], [1.392, 1.979, 8.186], [5.665, 7.413, 1.947], [0.132, 2.177, 5.519]], "Sr": [[9.915, 5.245, 6.498], [0.952, 9.628, 5.24], [4.332, 9.906, 4.588], [6.937, 5.462, 8.465], [3.75, 6.299, 3.312], [3.073, 3.941, 7.87], [0.901, 7.311, 8.325], [0.394, 0.755, 1.857], [6.89, 1.341, 2.179], [9.57, 9.56, 2.234], [7.235, 7.237, 4.37], [4.469, 6.772, 10.781], [9.228, 7.484, 10.533], [6.464, 1.521, 7.372]]}}, "structure_relaxed_by_dft": {"cubic_cell_side_angstrom": 11.268, "positions_angstrom": {"Hf": [[6.087, 9.216, 1.505], [8.603, 2.064, 10.244], [10.26, 6.144, 3.09], [3.995, 9.4, 9.033], [9.282, 3.511, 1.605], [9.42, 1.968, 4.591], [10.753, 4.583, 9.463], [5.426, 3.224, 10.601], [6.68, 3.829, 4.731], [10.643, 1.595, 7.309], [6.615, 5.373, 1.43], [1.029, 3.458, 4.098], [7.231, 10.424, 9.928], [3.603, 2.935, 2.031], [3.929, 0.141, 0.365], [1.778, 2.0, 10.172], [1.614, 8.681, 1.973], [9.719, 9.642, 7.561], [0.946, 9.949, 10.352], [6.34, 8.977, 7.115], [2.425, 0.304, 7.354], [7.831, 10.723, 4.948], [3.735, 2.176, 5.153], [1.211, 5.542, 0.818]], "O": [[5.298, 3.384, 6.075], [10.239, 2.578, 9.016], [5.968, 5.184, 3.462], [8.515, 5.67, 2.115], [2.842, 11.148, 9.605], [8.015, 8.917, 8.655], [3.92, 1.605, 7.139], [0.315, 7.083, 2.039], [4.967, 2.594, 3.539], [9.368, 3.932, 10.901], [0.421, 0.592, 10.625], [2.46, 1.623, 0.851], [0.365, 10.96, 7.394], [11.228, 5.142, 4.51], [4.661, 4.502, 0.947], [9.38, 0.089, 6.265], [9.224, 1.617, 0.89], [6.891, 0.876, 10.855], [11.252, 9.173, 0.571], [2.69, 0.297, 5.363], [5.106, 9.733, 10.929], [10.912, 4.682, 1.703], [7.143, 3.486, 0.909], [10.744, 8.221, 6.678], [7.067, 9.687, 3.255], [5.201, 7.879, 8.558], [2.382, 10.185, 0.825], [2.62, 8.364, 3.692], [5.764, 10.53, 8.514], [7.303, 1.474, 4.92], [8.128, 9.026, 6.101], [2.44, 8.451, 9.846], [0.165, 6.249, 10.507], [2.211, 4.45, 2.462], [9.154, 2.753, 6.467], [4.786, 4.713, 9.408], [1.289, 3.883, 10.681], [6.073, 10.664, 5.967], [2.65, 6.94, 1.114], [7.76, 9.37, 0.386], [2.392, 2.039, 3.446], [10.701, 2.597, 3.058], [3.096, 9.633, 7.264], [2.574, 3.754, 5.426], [9.311, 5.758, 8.726], [0.479, 9.936, 3.049], [9.491, 7.702, 3.917], [0.668, 4.98, 7.89], [4.921, 1.852, 0.918], [9.187, 0.215, 3.569], [8.272, 3.273, 3.45], [10.781, 9.094, 9.219], [8.703, 0.288, 9.027], [4.836, 10.708, 2.071], [7.562, 5.251, 5.789], [7.029, 3.03, 9.308], [5.426, 7.991, 5.69], [6.851, 6.225, 10.944], [3.794, 2.269, 9.905], [1.402, 1.978, 8.137], [5.629, 7.374, 1.949], [0.142, 2.134, 5.471]], "Sr": [[9.895, 5.734, 6.423], [0.946, 9.531, 5.229], [4.306, 9.865, 4.522], [6.885, 5.381, 8.373], [3.725, 6.26, 3.342], [3.08, 3.912, 7.846], [1.006, 7.32, 8.312], [0.407, 0.73, 1.875], [6.886, 1.305, 2.176], [9.533, 9.476, 2.263], [7.171, 7.213, 4.31], [4.429, 6.694, 10.712], [9.175, 7.428, 10.515], [6.422, 1.511, 7.355]]}}, "run_times": ["melt and quench on the learned potential PET-MAD-S 1.6 (with VASP's single points, to correct its pressure), 6 runs (98 to 100 atoms): 5,362 to 25,077 s each on 4 vCPUs (AMD EPYC).", "r²SCAN+rVV10 relaxation in VASP, 6 runs (98 to 100 atoms): 367 to 4,368 s each on 16 vCPUs (AMD EPYC, Intel Xeon).", "r²SCAN response to a field in VASP, 4 runs (98 to 100 atoms): 1,172 to 2,372 s each on 16 vCPUs (AMD EPYC, Intel Xeon).", "r²SCAN+rVV10 force constants in VASP, 4 runs (98 to 100 atoms): 649 to 926 s each on 16 vCPUs (AMD EPYC, Intel Xeon).", "r²SCAN+rVV10 elastic constants in VASP, 5 runs (98 to 100 atoms): 997 to 2,417 s each on 16 vCPUs (AMD EPYC, Intel Xeon).", "HSE06 levels in VASP, 4 runs (98 to 100 atoms): 327 to 463 s each on 16 vCPUs (AMD EPYC).", "r²SCAN optical spectrum in VASP, 4 runs (98 to 100 atoms): 571 to 1,067 s each on 16 vCPUs (AMD EPYC, Intel Xeon).", "r²SCAN+rVV10 elastic constants in VASP, with no result: 1,559 s on 16 vCPUs (AMD EPYC)."]}